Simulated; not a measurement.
{"formula": "GeO2", "space_group": "P3_121", "property": "a dopant's or impurity's charge states, levels and formation energy", "of": {"defect": "interstitial B"}, "series": ["Guests between the atoms in GeO2 (P3_121)", "B between the atoms in different crystals"], "results": {"r²SCAN": {"method": {"name": "r²SCAN supercell at one k-point, searched from several starting structures in PBEsol, with more supplied afterwards, corrected for its size, and set against HSE06's band edges, with the energies of the states that are stable or nearly so from a larger supercell of 162 atoms", "program": "VASP 6.6.1 for the supercells and the alignment of the band edges, and our DFT code for the host's permittivities, gap in HSE06 and competing phases, with our own scripts for the search, the relaxations and the size correction", "known_error": "As it's run here, against 10 measured levels of interstitials (all in Si or Ge), this method was 0.08 eV off on average, or 7% of the gap (18% at worst), where guessing mid-gap is 27% off. Any that it didn't find in the gap (2) count as at its edge. That passed our mark. The tests of the method as it's run here weren't blind: the calculation, and our rules for which values count, were refined after results on those cases had been seen, though nothing was fitted to them. Formation energies were checked only for 8 interstitial 3d metals in Si, and were 0.43 eV (16%) from measured ones on average, and mostly too low.", "formation_energies": "They are VASP's, all raised by 0.17 eV, which is our DFT code's difference from it on single points at a charge of +1, each with its own elements. That is because VASP's PAW files here are lighter. At a charge of −1 the shifted energy still lies about 0.16 eV below our DFT code's."}, "values": {"host_band_gap_in_HSE06_eV": 5.49, "stable_charges": [3, 1, -1], "transition_levels": [{"charges": "+3/+1", "above_valence_band_eV": 2.31, "below_conduction_band_eV": 3.17}, {"charges": "+1/-1", "above_valence_band_eV": 4.91, "below_conduction_band_eV": 0.58}], "formation_energy_with_fermi_level_at_valence_band_top_eV": {"+3": -6.26, "+2": -3.47, "+1": -1.64, "-1": 8.17}, "formation_energy_with_fermi_level_in_mid_gap_eV": 1.1, "growth_for_these_energies": {"favours_the_defect": "most", "chemical_potentials_from_elements_at_0_K_eV": {"B": -2.39}, "in_equilibrium_with": ["elemental Ge", "solid B₂O₃ from the Materials Project"]}, "capture_of_a_carrier": {"charge_before": 2, "captures": "hole", "zero_phonon_line_eV": 2.8, "relaxation_energy_eV": 1.51, "mean_phonon_energy_meV": null, "huang_rhys_factor": null, "classical_barrier_to_nonradiative_capture_eV": null, "emission_peak_if_radiative_eV": 1.29, "emission_width_at_300_K_eV": null}}, "bader_charges": {"method": "Bader's partition of r²SCAN's density in our DFT code, on VASP's structures and spins, in units of e. They are usually much smaller than formal charges.", "by_the_cell's_charge": {"+3": {"guest": 2.43, "nearest_neighbours": [{"element": "O", "count": 3, "mean_charge": -1.44, "in_the_perfect_crystal": -1.27}]}, "+1": {"guest": 2.45, "nearest_neighbours": [{"element": "O", "count": 3, "mean_charge": -1.46, "in_the_perfect_crystal": -1.27}]}, "−1": {"guest": 2.44, "nearest_neighbours": [{"element": "O", "count": 3, "mean_charge": -1.48, "in_the_perfect_crystal": -1.27}]}}}, "second_code": {"method": "Our DFT code repeated the stable states in r²SCAN as single points on VASP's structures and spins, with its own PAW files and its own energies of the elements. It then searched each for a lower electronic state, with the spin free and the atoms held. The structures, the band edges, any change in a larger supercell and any hydrogen-like estimate are taken from the first calculation, so those aren't checked.", "levels_above_valence_band": {"(+3/+1)": {"VASP_eV": 2.31, "dft_eV": 2.35, "difference_as_percent_of_the_gap": 0.7}, "(+1/−1)": {"VASP_eV": 4.91, "dft_eV": 4.99, "difference_as_percent_of_the_gap": 1.5}}, "formation_energy_from_the_elements_in_mid_gap": {"dft_eV": -1.28, "difference_as_percent": 11.8}, "search_by_charge": {"+3": "It found no state more than 0.05 eV lower.", "+1": "It found no state more than 0.05 eV lower.", "−1": "It found no state more than 0.05 eV lower."}}}, "HSE06": {"method": {"name": "HSE06 supercell at one k-point, with the atoms relaxed from where r²SCAN left them after a search in PBEsol, and from the structures that were supplied afterwards, and corrected for its size, with r²SCAN's changes of energy in a larger supercell of 162 atoms", "program": "Our DFT code, after the semilocal runs in VASP 6.6.1, with our own scripts for the search, the relaxations and the size correction", "known_error": "As it's run here, against 9 measured levels of interstitials (all in Si or Ge), this method was 0.13 eV off on average, or 12% of the gap (28% at worst), where guessing mid-gap is 26% off. Any that it didn't find in the gap (2) count as at its edge. That missed our pass mark, since it lacked over a fifth of the levels. It gave no value for 1 more. The tests of the method as it's run here weren't blind: the calculation, and our rules for which values count, were refined after results on those cases had been seen, though nothing was fitted to them."}, "values": {"host_band_gap_eV": 5.59, "stable_charges": [3, 1, -1], "transition_levels": [{"charges": "+3/+1", "above_valence_band_eV": 2.36, "below_conduction_band_eV": 3.22}, {"charges": "+1/-1", "above_valence_band_eV": 5.06, "below_conduction_band_eV": 0.52}]}}, "DD-RSH-CAM": {"method": {"name": "DD-RSH-CAM supercell at one k-point, with the atoms relaxed from where r²SCAN left them after a search in PBEsol, and from the structures that were supplied afterwards, and corrected for its size, with r²SCAN's changes of energy in a larger supercell of 162 atoms", "program": "Our DFT code, after the semilocal runs in VASP 6.6.1, with our own scripts for the search, the relaxations and the size correction", "known_error": "As it's run here, against 9 measured levels of interstitials (all in Si or Ge), this method was 0.23 eV off on average, or 20% of the gap (54% at worst), and mostly too high, where guessing mid-gap is 26% off. Any that it didn't find in the gap (2) count as at its edge. That missed our pass mark, since it lacked over a fifth of the levels. It gave no value for 1 more. The tests of the method as it's run here weren't blind: the calculation, and our rules for which values count, were refined after results on those cases had been seen, though nothing was fitted to them."}, "values": {"host_band_gap_eV": 8.38, "stable_charges": [3, 1, -1], "transition_levels": [{"charges": "+3/+1", "above_valence_band_eV": 4.08, "below_conduction_band_eV": 4.3}, {"charges": "+1/-1", "above_valence_band_eV": 6.81, "below_conduction_band_eV": 1.56}]}}}, "formation_energy_from_the_elements_in_mid_gap": {"about": "The guest comes from its element at 0 K, and any atom that it replaces returns to its own, so no compound limits their chemical potentials. The Fermi level is in the middle of HSE06's gap, and each method has its own lowest charge there. The elements have r²SCAN's structures and magnetic orders in each method, but for weak moments and moves worth under 0.05 eV, and any change that r²SCAN found in a larger supercell is added in each, except as the notes on HSE06 say. Unless it's noted otherwise, the r²SCAN and rev-vdW-DF2 values are VASP's, shifted by our DFT code's difference from it on single points in r²SCAN. The HSE06 value comes from the same code and supercells as its levels, with no dispersion forces. The rev-vdW-DF2 value comes from single points in VASP on r²SCAN's structures and spins, at each charge within 0.5 eV of the lowest in r²SCAN. HSE06's and rev-vdW-DF2's formation energies haven't been checked against measurements.", "r²SCAN": {"program": "VASP, shifted towards our DFT code", "charge": 1, "energy_eV": -1.28}, "HSE06": {"program": "our DFT code", "charge": 1, "energy_eV": -1.19, "by_charge_with_fermi_level_at_valence_band_top_eV": {"+3": -8.71, "+1": -3.98, "−1": 6.14}}, "rev-vdW-DF2": {"program": "VASP, shifted towards our DFT code", "charge": 1, "energy_eV": -1.92}, "agreement": {"on_the_sign": "they agree", "spread_eV": 0.73, "spread_as_percent_of_the_mean_size": 50}}, "explaining_quantities": {"about": "These are for the first supercell, and the charges that came out stable, except those whose energy is only an estimate. Each functional relaxes from the last one's structure, and stops once it's predicted to gain under 8 meV more (16 in r²SCAN, after its first step), so distances may be a few hundredths of an Å off its own minimum, or still the last one's. One k-point can split bonds that should be equal, by as much as 6% for a soft centre in a narrow gap, and so a splitting of that size doesn't show a real distortion. A guest's move off its site may be false too. Orbitals are Kohn–Sham ones at the supercell's one k-point, which misses the band edges, and count from that functional's own valence-band top with no correction for the cell's charge, so they aren't transition levels. The nearest atoms needn't all be bonded.", "host_band_edges_on_r²SCAN's_structure_with_the_mean_potentials_aligned": {"r²SCAN": {"valence_band_top_eV": 0.0, "conduction_band_bottom_eV": 4.24}, "HSE06": {"valence_band_top_eV": -0.88, "conduction_band_bottom_eV": 4.61}}, "host_static_permittivity_in_r²SCAN_principal_values": [5.9, 5.9, 6.0], "r²SCAN": {"moments_and_shares": "within VASP's atomic spheres", "by_charge": {"+3": {"nearest_atoms_Å": {"O": [1.35, 1.37, 1.45], "Ge": [2.66]}, "largest_move_of_a_host_atom_Å": 1.28, "the_cell's_moment_μB": 0, "highest_filled_orbital": {"eV": 0.28, "percent_on_the_guest": 0}, "lowest_empty_orbital": {"eV": 4.1, "percent_on_the_guest": 0}}, "+1": {"nearest_atoms_Å": {"O": [1.33, 1.36, 1.46, 2.49]}, "largest_move_of_a_host_atom_Å": 1.9, "the_cell's_moment_μB": 0, "highest_filled_orbital": {"eV": 1.11, "percent_on_the_guest": 1}, "lowest_empty_orbital": {"eV": 4.59, "percent_on_the_guest": 0}}, "-1": {"nearest_atoms_Å": {"O": [1.36, 1.36, 1.37], "Ge": [2.52]}, "largest_move_of_a_host_atom_Å": 1.44, "the_cell's_moment_μB": 0, "highest_filled_orbital": {"eV": 1.93, "percent_on_the_guest": 0}, "lowest_empty_orbital": {"eV": 4.71, "percent_on_the_guest": 0}}}}, "HSE06": {"moments_and_shares": "Hirshfeld's and Voronoi's, in our DFT code", "by_charge": {"+3": {"nearest_atoms_Å": {"O": [1.34, 1.37, 1.47], "Ge": [2.65]}, "largest_move_of_a_host_atom_Å": 1.29, "the_cell's_moment_μB": 0, "highest_filled_orbital": {"eV": 0.25, "percent_on_the_guest": 0}, "lowest_empty_orbital": {"eV": 5.61, "percent_on_the_guest": 1}}, "+1": {"nearest_atoms_Å": {"O": [1.34, 1.35, 1.44, 2.49]}, "largest_move_of_a_host_atom_Å": 1.9, "the_cell's_moment_μB": 0, "highest_filled_orbital": {"eV": 1.41, "percent_on_the_guest": 1}, "lowest_empty_orbital": {"eV": 6.16, "percent_on_the_guest": 0}}, "-1": {"nearest_atoms_Å": {"O": [1.31, 1.35], "Ge": [2.02, 2.73]}, "largest_move_of_a_host_atom_Å": 1.52, "the_cell's_moment_μB": 0, "highest_filled_orbital": {"eV": 2.09, "percent_on_the_guest": 10}, "lowest_empty_orbital": {"eV": 6.31, "percent_on_the_guest": 0}}}}, "DD-RSH-CAM": {"moments_and_shares": "Hirshfeld's and Voronoi's, in our DFT code", "by_charge": {"+3": {"nearest_atoms_Å": {"O": [1.32, 1.35, 1.45], "Ge": [2.67]}, "largest_move_of_a_host_atom_Å": 1.36, "the_cell's_moment_μB": 0, "highest_filled_orbital": {"eV": 0.29, "percent_on_the_guest": 0}, "lowest_empty_orbital": {"eV": 8.36, "percent_on_the_guest": 1}}, "+1": {"nearest_atoms_Å": {"O": [1.32, 1.34, 1.43, 2.51]}, "largest_move_of_a_host_atom_Å": 1.9, "the_cell's_moment_μB": 0, "highest_filled_orbital": {"eV": 2.02, "percent_on_the_guest": 1}, "lowest_empty_orbital": {"eV": 8.94, "percent_on_the_guest": 0}}, "-1": {"nearest_atoms_Å": {"O": [1.3, 1.34], "Ge": [2.03, 2.72]}, "largest_move_of_a_host_atom_Å": 1.57, "the_cell's_moment_μB": 0, "highest_filled_orbital": {"eV": 2.7, "percent_on_the_guest": 12}, "lowest_empty_orbital": {"eV": 9.14, "percent_on_the_guest": 0}}}}}, "structure": {"host": {"relaxed_in": "r²SCAN", "relaxed_by": "our DFT code", "cell": {"a": 4.988, "c": 5.674}, "sites": [["Ge", "3a", 0.4511, 0, "1/3"], ["O", "6c", 0.093, 0.6968, 0.4232]], "starting_structure": "a measured one from the Crystallography Open Database"}, "defect_in_r²SCAN": {"supercell_vectors_Å": [[-4.988, -8.639, 0.0], [-9.975, 0.0, 0.0], [0.0, 0.0, -11.349]], "the_16_nearest_atoms_from_the_guest_by_charge_Å": {"+3": [["O", -0.32, -1.27, -0.34], ["O", 0.54, 0.37, 1.21], ["O", -0.2, 1.06, -0.97], ["Ge", 1.5, -0.91, 2.0], ["Ge", -2.04, -1.64, -0.69], ["Ge", 0.54, 2.76, -0.55], ["Ge", -1.23, 0.67, -2.56], ["O", -2.73, -1.07, 0.82], ["O", 2.75, -1.25, 0.85], ["O", -2.39, -0.5, -2.02], ["O", 2.2, 2.43, -0.17], ["O", -0.34, 3.3, 0.86], ["O", 0.49, -2.14, 2.7], ["O", 2.8, -0.65, -1.99], ["O", -2.77, 2.35, -0.16], ["Ge", 3.23, -1.83, -0.76]], "+1": [["O", -0.82, 0.01, 1.05], ["O", -0.21, 0.47, -1.26], ["O", 1.31, -0.6, 0.25], ["O", -0.5, -2.27, -0.89], ["Ge", 0.96, 1.52, -2.08], ["Ge", 1.25, -2.44, -0.52], ["O", 2.07, 1.91, -0.76], ["Ge", -2.46, -0.41, 1.54], ["Ge", 2.51, -0.32, 1.62], ["O", -0.62, 3.05, 0.23], ["O", 2.04, 1.25, 2.2], ["O", -3.26, -1.18, 0.18], ["O", -3.03, 1.69, -0.77], ["O", -0.39, -3.23, 2.03], ["Ge", -1.5, -2.81, -2.24], ["O", 0.01, 2.84, -2.73]], "-1": [["O", 0.67, -0.9, 0.77], ["O", -1.07, -0.4, -0.74], ["O", 0.37, 1.3, -0.25], ["Ge", -1.05, 0.61, -2.21], ["Ge", 1.49, -0.85, 2.34], ["O", -1.93, -1.43, 1.74], ["O", 0.58, 0.49, -2.92], ["Ge", 1.19, 2.78, 0.19], ["Ge", -0.95, -2.82, 0.98], ["O", 0.91, -2.16, -2.13], ["O", 0.82, 0.59, 3.07], ["O", -2.05, 2.5, 0.72], ["O", -1.61, 2.29, -2.16], ["O", 2.77, 2.17, 0.73], ["O", 3.53, -0.51, -1.08], ["O", 3.17, -0.84, 1.83]]}}}, "notes": {"on all the methods": ["Charges from +3 to −1 were calculated, in a supercell of 72 atoms whose images lie 10.0 Å apart. There, at one mean-value k-point, away from Γ, VASP relaxed 112 defect structures with PBEsol, and then, with r²SCAN, the best at each charge that the defect held. A relaxation stops, often at its first step in the second functional, once it is predicted to gain under 4 meV more in the first or 8 meV in the second (16 after its first step), and that gain is counted. One that runs out of steps may have up to 50 meV left. The size correction (after Kumagai and Oba) uses a static permittivity of 5.9 to 6.0 by axis. Of the structures in PBEsol, 60 began from random places, at charges of +3, +2, +1, 0 and −1, and five of these came to no usable end. Where PBEsol left other forms near the best there, the lowest few were relaxed in r²SCAN too. Last, four in PBEsol began from the best structure of a nearby charge, which led to a lower state at a charge of −1. That stage, with its finds carried to nearby charges, lowered the first supercell's own state by 0.45 eV at +3, 0.45 eV at +2, 0.47 eV at +1, 0.19 eV at 0 and 0.35 eV at −1. Since the first supercell's size can decide between close structures, two more of them, at charges of +3 and −1, were relaxed in r²SCAN in a larger one too. No clearly lower state came of that. After all that, two more structures were supplied, since other runs of ours suggested a lower state or a further stable charge. At −1 there was one from an earlier pass of this study, which the present one had replaced or dropped. At +3 there was one that we had reached by relaxations, at this charge or others, from a structure that a separate search of ours by DFT had found for the same defect in another supercell. Each was relaxed in r²SCAN in the first supercell and, if it was sound there, in the larger one, which decides. That lowered r²SCAN's own state by 0.34 eV at +3. At −1 it gave no clearly lower state that is counted in r²SCAN. Each form that we had reached so was also tried in PBEsol at any nearby charge where it seemed promising, and only the best were supplied.", "But for what was supplied, only its likeliest places and some random ones were calculated, so a lower one may have been missed.", "A guest that takes a host atom's site, and leaves that atom between the others, can count as this defect too, but the search often misses such forms. The values aren't compared with those of the two as separate defects, which may cost less.", "Only the nearest neighbours are listed, so longer bonds may be left out.", "Every value leaves out spin–orbit coupling, which in r²SCAN hardly changes the host's gap.", "The host was relaxed with its symmetry kept. On a coarser k-mesh that both codes took, VASP's gap with the supercell's PAW files differs from our DFT code's in HSE06 by −0.032 eV (−0.6%), and in DD-RSH-CAM by −0.039 eV (−0.5%).", "DD-RSH-CAM's share of exact exchange comes from the electronic permittivity in r²SCAN, and wasn't made self-consistent. Fitted to the screening in the random-phase approximation on r²SCAN's bands, its inverse range is 1.37 Å⁻¹.", "The search can still miss a lower structure. In 91 settled defects of a random sample, twelve further random starting structures at each charge that they held lowered the least energy at some Fermi level by over 0.1 eV in 11, in r²SCAN's first supercell. The median of those falls was 0.4 eV (17% of the gap), and the largest 1.9 eV. Counting unstable charges too, 27 of 424 states fell by over 0.1 eV. This record's values include no such further random structures.", "At a charge of +3, +2, +1, 0 and −1, the search's last stage replaced its earlier state, for a gain of under 0.5 eV. That earlier state could still be the lower in a larger supercell or a hybrid.", "To scale any error here, 0.1 eV is 1.8% of this crystal's gap in HSE06. The tests and other runs of ours that the methods' notes cite mostly used earlier builds of the programs."], "on r²SCAN": ["Aligned by the mean electrostatic potential, HSE06's valence-band top lies 0.88 eV below r²SCAN's, and its conduction-band bottom 0.37 eV above r²SCAN's, whose gap is 4.24 eV with the supercell's settings. Unless it is said below, a deep level stays put while those edges move, so its depth changes by that edge's shift.", "With r²SCAN, VASP also relaxed the states that are stable or nearly so in a larger supercell, of 162 atoms whose images lie 14.3 Å apart, and corrected them likewise. That changed their energies by +0.30 eV at +3, +0.32 eV at +2, −0.74 eV at +1, +0.05 eV at 0 and +0.21 eV at −1. The results include those changes, while the structures and the relaxation that follows a capture are the first cell's. Any other charge takes the change of the nearest one that was repeated. Counting from the valence-band top, the first cell alone gave (+3/+2) at 2.77 eV; (+2/+1) at 2.90 eV; (+1/−1) at 4.43 eV. A still larger cell might move (+3/+1), (+1/−1) and the formation energy by up to as much again, either way. For the charge +1 the larger cell seems to have fallen into a lower form. Relaxed again in r²SCAN from DD-RSH-CAM's structure, the first cell reaches a like one, 0.76 eV below its earlier state. So at that charge r²SCAN's structure, orbitals and any capture are that form's, as are any single points on it, while its energy is still the larger cell's.", "The level (+3/+1) takes more than one electron at once (negative U), and there the charge +2 lies 0.48 eV higher. The level (+1/−1) takes more than one electron at once (negative U), and there the charge 0 lies 0.42 eV higher by a hydrogen-like estimate.", "At a charge of +1, it has 3 O at 1.33 to 1.46 Å, and one Ge atom has moved 1.9 Å away from it. At a charge of −1, it has 3 O at 1.36 Å, and one Ge atom has moved 1.4 Å away from it.", "From its element at 0 K, whatever else that would form, it costs 2.39 eV less.", "At a charge of +2 the defect can capture a hole from the valence-band top, which frees 2.80 eV. The atoms then rearrange, by 18.7 amu^½ Å in mass-weighted distance, and give 1.51 eV to phonons, so the emission peaks at 1.29 eV. Of that relaxation, 0.17 eV is the correction for the cell's size, mostly for the ions' polarisation beyond it. The motion and its forces are only those within the cell. An atom moves by 1.5 Å or more, even to the nearest copy of the final structure. Any error in HSE06's gap passes into these energies. So this capture's relaxation may include a step from one well to another, which one pair of parabolas doesn't describe, and no phonon energy, Huang–Rhys factor, barrier or width is given. This capture is at the level (+3/+2), 2.80 eV above the valence-band top and 2.69 eV below the conduction-band bottom. That isn't among the levels above, since the state at a charge of +2 misses being stable by 0.48 eV where it comes nearest. In that state, with one unpaired electron and 47% of the atoms' spin on one Ge, it has 3 O at 1.36 to 1.41 Å, and 2 Ge atoms have moved 1.3 to 1.4 Å away from it. The hole is taken from its band's edge, though by this method it first traps itself in this crystal, by 0.81 eV, which would lower the zero-phonon line by as much. In our tests of an earlier version of this method in GaN, emission peaks were 0.15 to 0.9 eV too low, or 4 to 26% of its gap.", "O₂ is taken as no richer than at 1000 K and 1 bar, and all else is at 0 K. With the Fermi level less than 2.09 eV above the valence-band top its energy is below zero, so it would form until it had pushed the Fermi level back.", "The size correction reaches 2.2 eV in the first supercell, so the energy at a charge of +3 is less sure. HSE06 often makes so wide a gap too narrow, by a few tenths of an eV or, in the widest, by over 2 eV, so levels may lie further from one edge or both than is given, and one just inside the true gap may be missed. The edges' error also passes into the formation energies of charged states, and of those with a shallow or localised carrier.", "The chemical potentials rest on energies at 0 K in r²SCAN, by our DFT code, of the elements, the host and any competing phases, each relaxed within its symmetry and searched for lower magnetic states in small cells. Those phases were picked from lists of known and predicted crystals by earlier calculations and learned potentials' estimates, so one may have been missed. Unmeasured cells that seem to be only the host with a little of the guest weren't counted.", "Between the charges +3 and +1 this B's Bader charge changes by only 0.02 e, so the carriers that make that difference probably lie mostly on the host's atoms.", "Between the charges +1 and −1 this B's Bader charge changes by only 0.01 e, so the carriers that make that difference probably lie mostly on the host's atoms."], "on HSE06": ["Our DFT code then relaxed the perfect cell and seven of the defect's structures in HSE06, on the same lattice. The perfect cell's atoms moved by up to 0.06 Å, which gained 0.80 eV, and the defect's structures were given the same moves beforehand. The valence-band top and the gap of 5.58 eV are HSE06's by our DFT code for the crystal's own cell, whose atoms were relaxed likewise, but on a k-mesh and with its symmetry kept. That widened the gap by 0.10 eV.", "At each structure's end our DFT code searched for a lower electronic state, with the net spin free. The atoms were held in that search, so it can miss a state that is lower only once they have moved. For the states that count it found none more than 0.03 eV lower.", "Last, this hybrid relaxed the defect straight from each supplied structure. At +3 and −1 that gave the state that counts, whose gain on relaxing is from there.", "With r²SCAN, VASP also relaxed the states that are stable or nearly so in a larger supercell, of 162 atoms whose images lie 14.3 Å apart, and corrected them likewise. That changed their energies by +0.30 eV at +3, +0.32 eV at +2, −0.74 eV at +1, +0.05 eV at 0 and +0.21 eV at −1. HSE06 wasn't run in that cell, and its energies at those charges are given the same changes. A still larger cell might move a level by up to as much again, either way. Any other charge takes the change of the nearest one that was repeated. An exception is a charge of +1, where HSE06's energy is changed by +0.02 eV instead. There the larger cell seems to have fallen into a lower form that HSE06's cell already has, and whose gain would otherwise count twice. Relaxed in r²SCAN from HSE06's structure, and corrected likewise, the first cell too ends below its earlier energy, by at least the part that is left out. But the hybrid's state takes +0.16 eV at −1 instead, which is r²SCAN's change for another of its structures or spins.", "As the Fermi level rises through the gap, the defect's charge goes from +3 to +1, then −1. (+3/+1) lies 2.36 eV above the valence-band top and 3.22 eV below the conduction-band bottom. It takes more than one electron at once (negative U), and there the charge +2 lies 0.64 eV higher. (+1/−1) lies 5.06 eV above the valence-band top and 0.52 eV below the conduction-band bottom. It takes more than one electron at once (negative U), and there the charge 0 lies 0.36 eV higher by a hydrogen-like estimate.", "Counting from the valence-band top, the study from r²SCAN's energies, in HSE06's gap of 5.49 eV on r²SCAN's structure, has (+3/+1) at 2.31 eV; (+1/−1) at 4.91 eV.", "At a charge of +3, it has 3 O at 1.34 to 1.47 Å, and 2 Ge atoms have moved 1.3 Å away from it. At a charge of +1, it has 3 O at 1.34 to 1.44 Å, and one Ge atom has moved 1.9 Å away from it. At a charge of −1, it has 2 O at 1.31 to 1.35 Å, and one O atom has moved 1.5 Å towards it.", "The defect's own relaxation in HSE06 gained 0.15 eV at +3, 0.24 eV at +2, 1.04 eV at +1, 0.27 eV at 0 and 0.07 eV at −1.", "HSE06 often makes so wide a gap too narrow, by a few tenths of an eV or, in the widest, by over 2 eV, so levels may lie further from one edge or both than is given, and one just inside the true gap may be missed.", "At a charge of +1 the larger supercell changed the energy by far more than is usual, so the two cells may have relaxed to different structures, and the energies and levels there are less sure."], "on DD-RSH-CAM": ["Our DFT code then relaxed the perfect cell and seven of the defect's structures in DD-RSH-CAM, on the same lattice. The perfect cell's atoms moved by up to 0.12 Å, which gained 3.32 eV, and the defect's structures were given the same moves beforehand. The valence-band top and the gap of 8.38 eV are DD-RSH-CAM's by our DFT code for the crystal's own cell, whose atoms were relaxed likewise, but on a k-mesh and with its symmetry kept. That widened the gap by 0.43 eV. DD-RSH-CAM's share of exact exchange falls from 100% at short range to 34% at long range, which is the inverse of the crystal's electronic permittivity, and is half way between at 0.3 Å.", "At each structure's end our DFT code searched for a lower electronic state, with the net spin free. The atoms were held in that search, so it can miss a state that is lower only once they have moved. For the states that count it found none more than 0.03 eV lower.", "Last, this hybrid relaxed the defect straight from each supplied structure. At +3 and −1 that gave the state that counts, whose gain on relaxing is from there.", "With r²SCAN, VASP also relaxed the states that are stable or nearly so in a larger supercell, of 162 atoms whose images lie 14.3 Å apart, and corrected them likewise. That changed their energies by +0.30 eV at +3, +0.32 eV at +2, −0.74 eV at +1, +0.05 eV at 0 and +0.21 eV at −1. DD-RSH-CAM wasn't run in that cell, and its energies at those charges are given the same changes. A still larger cell might move a level by up to as much again, either way. Any other charge takes the change of the nearest one that was repeated. An exception is a charge of +1, where DD-RSH-CAM's energy is changed by +0.02 eV instead. There the larger cell seems to have fallen into a lower form that DD-RSH-CAM's cell already has, and whose gain would otherwise count twice. Relaxed in r²SCAN from DD-RSH-CAM's structure, and corrected likewise, the first cell too ends below its earlier energy, by at least the part that is left out. But the hybrid's state takes +0.16 eV at −1 instead, which is r²SCAN's change for another of its structures or spins.", "As the Fermi level rises through the gap, the defect's charge goes from +3 to +1, then −1. (+3/+1) lies 4.08 eV above the valence-band top and 4.30 eV below the conduction-band bottom. It takes more than one electron at once (negative U), and there the charge +2 lies 0.68 eV higher. (+1/−1) lies 6.81 eV above the valence-band top and 1.56 eV below the conduction-band bottom. It takes more than one electron at once (negative U), and there the charge 0 lies 0.90 eV higher.", "Counting from the valence-band top, the study from r²SCAN's energies, in HSE06's gap of 5.5 eV, has (+3/+1) at 2.31 eV; (+1/−1) at 4.91 eV. That puts (+3/+1) 3.17 eV and (+1/−1) 0.58 eV below HSE06's conduction-band bottom.", "At a charge of +1, it has 3 O at 1.32 to 1.43 Å, and one Ge atom has moved 1.9 Å away from it. At a charge of −1, it has 2 O at 1.30 to 1.34 Å, and one O atom has moved 1.6 Å towards it.", "The defect's own relaxation in DD-RSH-CAM gained 0.76 eV at +3, 0.93 eV at +2, 1.55 eV at +1, 1.06 eV at 0 and 0.01 eV at −1.", "In our tests on oxides of Zn, Cd or main-group metals, DD-RSH-CAM's gap was usually wider than the measured one, in nine of them by 0.7 eV on average. So this gap may be too wide, and levels may lie nearer one edge or both than is given.", "At a charge of +1 the larger supercell changed the energy by far more than is usual, so the two cells may have relaxed to different structures, and the energies and levels there are less sure."]}, "run_times": ["HSE06 single point, with a search for lower states, in our DFT code (72 atoms): 219 s on 8 vCPUs (AMD EPYC).", "HSE06 relaxation, with a search for lower states, in our DFT code, 8 runs (72 to 73 atoms): 296 to 2,607 s each on 8 vCPUs (AMD EPYC, Intel Xeon).", "HSE06 band edges of the host in our DFT code (9 atoms): 13 s on 16 vCPUs (AMD EPYC).", "HSE06 relaxation of the host's own cell in our DFT code (9 atoms): 27 s on 8 vCPUs (AMD EPYC).", "HSE06 band edges of the host in our DFT code (9 atoms): 71 s on 8 vCPUs (Intel Xeon).", "DD-RSH-CAM single point, with a search for lower states, in our DFT code (72 atoms): 637 s on 8 vCPUs (Intel Xeon).", "DD-RSH-CAM relaxation, with a search for lower states, in our DFT code, 8 runs (72 to 73 atoms): 417 to 3,346 s each on 8 vCPUs (AMD EPYC, Intel Xeon).", "DD-RSH-CAM band edges of the host in our DFT code (9 atoms): 24 s on 16 vCPUs (AMD EPYC).", "DD-RSH-CAM relaxation of the host's own cell in our DFT code (9 atoms): 123 s on 8 vCPUs (Intel Xeon).", "DD-RSH-CAM band edges of the host in our DFT code (9 atoms): 52 s on 8 vCPUs (Intel Xeon).", "HSE06 relaxation, with a search for lower states, in our DFT code (73 atoms): 15 s on one H100.", "DD-RSH-CAM relaxation, with a search for lower states, in our DFT code (73 atoms): 25 s on one H100.", "HSE06 single point of a reference in our DFT code (12 atoms): 20 s on 8 vCPUs (AMD EPYC).", "r²SCAN single point, with a search for lower states, in our DFT code, 4 runs (72 to 73 atoms): 33 to 48 s each on 8 vCPUs (AMD EPYC).", "r²SCAN single point of a reference in our DFT code (12 atoms): 4 s on 8 vCPUs (AMD EPYC)."]}